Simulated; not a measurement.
{"formula": "Co2RuAlC", "space_group": "P4/mmm", "property": "relaxed structure and formation energy", "method": {"name": "r²SCAN", "program": "dft", "known_error": "On magnetic metals in our tests, it missed measured formation enthalpies by 0.08 eV per atom and volumes by 2% on average. Its competing phases and elements may have used any of our builds. Put on one zero, their energies agreed within 0.13 meV per atom in nine of ten, but about one magnetic run in fifty ended in another state."}, "notes": ["A learned potential took the relaxation's first steps, and DFT finished it. No distortion of lower symmetry was looked for, except any that an order of spins or orbitals brings, so the crystal may be unstable against one.", "The hull is built from a list of measured and predicted phases of these elements, in the same method. Most of those were relaxed by a learned potential and then loosely by DFT, which in a few left the potential's cell as it was.", "In our tests the cohesive energies of 22 transition metals missed by 0.4 eV per atom on average, and a compound carries its elements' errors in proportion.", "The states at the Fermi level are averaged over about 0.1 eV.", "Our list of phases has no other structure of this formula, so none was compared.", "r²SCAN puts the magnetic metals Cr, Fe and Co too low in energy beside many of their compounds, so one that has been made can seem unstable, most of all where that element is among its competing phases. In our tests, the formation energies of CoSb, Co₂P, Zr₂Co, HfCo₂, FeGe, FeSi and Cr₃Si lay about 0.1 to 0.2 eV per atom above measured ones, but those of Pt's alloys with Cr or Fe (CrPt₃, FePt, FePt₃ and Fe₃Pt) lay about as far below.", "r²SCAN can give a metal moments that are too large, or that the real one lacks, and can choose the wrong order."], "structure": {"cell": {"a": 3.739, "c": 3.971}, "sites": [["Co", "2e", 0, 0.5, 0.5], ["Ru", "1a", 0, 0, 0], ["Al", "1c", 0.5, 0.5, 0], ["C", "1b", 0, 0, 0.5]], "relaxed_in": "r²SCAN", "before_relaxation": {"source": "a calculated one from the Alexandria database", "space_group": "P4/mmm", "cell": {"a": 3.748, "c": 4.005}, "sites": [["Co", "2e", 0, 0.5, 0.5], ["Ru", "1a", 0, 0, 0], ["Al", "1c", 0.5, 0.5, 0], ["C", "1b", 0, 0, 0.5]]}}, "values": {"formation_energy_eV_per_atom": -0.137, "energy_above_hull_meV_per_atom": 148, "cohesive_energy_eV_per_atom": 5.53, "band_gap_eV": 0.0, "states_at_fermi_level_per_eV_per_atom": 0.33, "unenhanced_sommerfeld_coefficient_mJ_per_K2_per_mol_of_atoms": 0.79, "density_g_per_cm3": 7.71, "volume_Å3_per_atom": 11.1, "magnetic_order": "antiferromagnetic", "kind_of_order_is_decided_in_this_method": true, "net_moment_μB_per_formula_unit": 0.0, "dimensions_of_bonding": 3, "is_polar": false, "nearest_neighbours_Å": {"Co–C": 1.87, "Ru–C": 1.99, "Ru–Al": 2.64}, "neighbours": {"Co": "2 C at 1.87 Å (180° apart), 4 Co at 2.64 Å, 4 Ru at 2.73 Å and 4 Al at 2.73 Å", "Ru": "2 C at 1.99 Å (180° apart), 4 Al at 2.64 Å and 8 Co at 2.73 Å", "Al": "4 Ru at 2.64 Å and 8 Co at 2.73 Å [cuboctahedron]", "C": "4 Co at 1.87 Å and 2 Ru at 1.99 Å [CCo₄Ru₂ octahedron]"}, "shortest_distances_of_other_pairs_Å": {"Ru–Ru": 3.74, "Al–Al": 3.74}, "lowest_mixture_of_other_formulas": [{"formula": "RuAl", "space_group": "Pm-3m", "share_of_atoms": 0.4, "formation_energy_eV_per_atom": -0.712, "structure_is_from": "the Materials Project"}, {"formula": "Co", "share_of_atoms": 0.4}, {"formula": "C", "share_of_atoms": 0.2}], "energy_above_that_mixture_meV_per_atom": 148}, "notes_on_the_results": {"notes": ["The formation energy is relative to ferromagnetic fcc Co (lower in r²SCAN than its usual form), hcp Ru, fcc Al and graphite."]}, "run_times": {"relaxation_and_ground_state": ["The learned potential PET-OMat, first guess at the structure, which DFT may not use (5 atoms): 13 s on 4 vCPUs (Intel Xeon).", "r²SCAN single point, 11 runs: from 8 s (5 atoms, 600 k-points, spin-polarised, light settings) to 39 s (10 atoms, 784 k-points, spin-polarised) on 4 vCPUs (Intel Xeon), summing to 3.2 min.", "r²SCAN single point (20 atoms, 192 k-points, spin-polarised, light settings): 9 s on 16 vCPUs (AMD EPYC).", "r²SCAN relaxation (5 atoms, 686 k-points, spin-polarised, 5 steps): 23 s on 4 vCPUs (Intel Xeon).", "r²SCAN relaxation, 2 runs (10 atoms, spin-polarised, 5 steps): 14 s (384 k-points) and 15 s (7×7×7 k-mesh) on 16 vCPUs.", "r²SCAN single point, 3 runs (spin-polarised, light settings): from 24 s (10 atoms, 294 k-points) to 59 s (5 atoms, 588 k-points) on 4 vCPUs (Intel Xeon), summing to 2.1 min.", "r²SCAN single point with band energies (10 atoms, 784 k-points, bands at 205 k-points, spin-polarised): 10 s on 16 vCPUs (AMD EPYC).", "Together these used 36 vCPU-minutes."]}}